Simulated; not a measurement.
{"formula": "TiFePtAl", "space_group": "F-43m", "property": "relaxed structure and formation energy", "method": {"name": "r²SCAN", "program": "dft", "known_error": "On magnetic metals in our tests, it missed measured formation enthalpies by 0.08 eV per atom and volumes by 2% on average. Its competing phases and elements may have used any of our builds. Put on one zero, their energies agreed within 0.13 meV per atom in nine of ten, but about one magnetic run in fifty ended in another state."}, "notes": ["A learned potential took the relaxation's first steps, and DFT finished it. No distortion of lower symmetry was looked for, except any that an order of spins or orbitals brings, so the crystal may be unstable against one.", "The values with spin–orbit coupling rest on a further run, with no atom moved and the spins started along c. All the others leave it out.", "The hull is built from a list of measured and predicted phases of these elements, in the same method. Most of those were relaxed by a learned potential and then loosely by DFT, which in a few left the potential's cell as it was.", "In our tests the cohesive energies of 22 transition metals missed by 0.4 eV per atom on average, and a compound carries its elements' errors in proportion.", "The states at the Fermi level are averaged over about 0.1 eV.", "Our list of phases has no other structure of this formula, so none was compared.", "r²SCAN puts the magnetic metals Cr, Fe and Co too low in energy beside many of their compounds, so one that has been made can seem unstable, most of all where that element is among its competing phases. In our tests, the formation energies of CoSb, Co₂P, Zr₂Co, HfCo₂, FeGe, FeSi and Cr₃Si lay about 0.1 to 0.2 eV per atom above measured ones, but those of Pt's alloys with Cr or Fe (CrPt₃, FePt, FePt₃ and Fe₃Pt) lay about as far below.", "r²SCAN can give a metal moments that are too large, or that the real one lacks, and can choose the wrong order."], "structure": {"cell": {"a": 6.058}, "sites": [["Ti", "4a", 0, 0, 0], ["Fe", "4c", 0.25, 0.25, 0.25], ["Pt", "4d", 0.75, 0.75, 0.75], ["Al", "4b", 0.5, 0.5, 0.5]], "relaxed_in": "r²SCAN", "before_relaxation": {"source": "a calculated one from the Open Quantum Materials Database", "space_group": "F-43m", "cell": {"a": 6.059}, "sites": [["Ti", "4a", 0, 0, 0], ["Fe", "4c", 0.25, 0.25, 0.25], ["Pt", "4d", 0.75, 0.75, 0.75], ["Al", "4b", 0.5, 0.5, 0.5]]}}, "values": {"formation_energy_eV_per_atom": -0.761, "energy_above_hull_meV_per_atom": 0, "cohesive_energy_eV_per_atom": 5.42, "band_gap_eV": 0.0, "states_at_fermi_level_per_eV_per_atom": 0.31, "unenhanced_sommerfeld_coefficient_mJ_per_K2_per_mol_of_atoms": 0.73, "density_g_per_cm3": 9.73, "volume_Å3_per_atom": 13.9, "magnetic_order": "antiferromagnetic", "kind_of_order_is_decided_in_this_method": true, "net_moment_μB_per_formula_unit": 0.0, "formation_energy_with_spin_orbit_eV_per_atom": -0.758, "band_gap_with_spin_orbit_eV": 0.0, "states_at_fermi_level_with_spin_orbit_per_eV_per_atom": 0.31, "dimensions_of_bonding": 3, "is_polar": false, "nearest_neighbours_Å": {"Fe–Al": 2.62, "Ti–Pt": 2.62}, "neighbours": {"Ti": "4 Pt at 2.62 Å, 4 Fe at 2.62 Å and 6 Al at 3.03 Å", "Fe": "4 Al at 2.62 Å, 4 Ti at 2.62 Å and 6 Pt at 3.03 Å", "Pt": "4 Ti at 2.62 Å, 4 Al at 2.62 Å and 6 Fe at 3.03 Å", "Al": "4 Fe at 2.62 Å, 4 Pt at 2.62 Å and 6 Ti at 3.03 Å"}, "lowest_mixture_of_other_formulas": [{"formula": "TiPtAl", "space_group": "P-62c", "share_of_atoms": 0.75, "formation_energy_eV_per_atom": -0.994, "structure_is_by_analogy": true}, {"formula": "Fe", "share_of_atoms": 0.25}], "energy_above_that_mixture_meV_per_atom": -16}, "notes_on_the_results": {"notes": ["The formation energy is relative to ω-Ti (lower in r²SCAN than its usual form), ferromagnetic bcc Fe, fcc Pt and fcc Al."]}, "run_times": {"relaxation_and_ground_state": ["The learned potential PET-OMat, first guess at the structure, which DFT may not use (4 atoms): 13 s on 4 vCPUs (AMD EPYC).", "r²SCAN single point, 4 runs (4 atoms, spin-polarised): from 8 s (6×6×6 k-mesh) to 13 s (1,024 k-points, light settings) on 4 vCPUs (AMD EPYC), summing to 44 s.", "r²SCAN relaxation (4 atoms, 9×9×9 k-mesh, spin-polarised, 5 steps): 12 s on 4 vCPUs (AMD EPYC).", "r²SCAN relaxation, 3 runs (spin-polarised): from 12 s (8 atoms, 360 k-points, 4 steps) to 28 s (16 atoms, 200 k-points, 6 steps) on 16 vCPUs (AMD EPYC), summing to 54 s.", "r²SCAN single point, 9 runs: from 4 s (4 atoms, 9×9×9 k-mesh, light settings) to 33 s (8 atoms, 768 k-points, spin-polarised) on 4 vCPUs (AMD EPYC), summing to 2.7 min.", "r²SCAN single point (16 atoms, 256 k-points, spin-polarised, light settings): 13 s on 16 vCPUs (AMD EPYC).", "r²SCAN single point with band energies (8 atoms, 768 k-points, bands at 193 k-points, spin-polarised): 16 s on 16 vCPUs (AMD EPYC).", "r²SCAN single point with density of states (8 atoms, 245 k-points, 1,960-point k-mesh for the density of states, spin-polarised): 12 s on 16 vCPUs (AMD EPYC).", "r²SCAN+SOC single point with density of states (8 atoms, 245 k-points, 1,960-point k-mesh for the density of states): 17 s on 16 vCPUs (AMD EPYC).", "Together these used 45 vCPU-minutes."]}}